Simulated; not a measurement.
{"material": "amorphous In₉₃W₇ oxide", "family": "amorphous oxide semiconductors", "design": {"base": "In", "second": "W", "second_percent": 7, "third": null, "third_percent": 0, "fourth": null, "fourth_percent": 0}, "nominal_atomic_percent": {"In": 35.7, "O": 61.61, "W": 2.69}, "method": "One cell of this glass, which learned potentials quenched from the melt and DFT then relaxed. One cell's values scatter about the glass's. Springs kept the hot anions from pairing. So fast a quench leaves more disorder than a real glass has, and the composition may really crystallise or unmix. VASP then calculated the cells in r²SCAN+rVV10 at one k-point, without spin. A cell counts as relaxed if no force is over 0.15 eV/Å. A learned potential proposes how the ions follow a strain or a field, and directions in which it slides are pinned. That can leave one cell's modulus a fifth too high. The moduli are Voigt's averages, an upper bound. Neighbours are counted within 1.32 times the cation's usual distance to its three nearest anions, and their means are over the cations. The mean bond length averages each kind of bond's median. The formation energy is from the elements' crystals and molecules, whose runs had their own cutoff and k-meshes, with no correction. The electrons' responses are plain r²SCAN's. The spectrum is of independent electrons on a finer mesh, with the empty bands raised by HSE06's shift. Tauc's line is fitted where α is 30,000 to 200,000 per cm, and no gap is given where it ends well below the cells' lowest transitions. The index is at 633 nm, from ε∞ in a finite field, with that spectrum's dispersion.", "check_against_measurements": {"summary": "Against measurements on dense films and bulk glasses of oxides and oxynitrides, this method's mean error, and its root-mean-square error in a change, were: density 1% low and 5% (45 cases); Young's modulus 18% low and 21% (29 cases); index 1% high and 3% (34 cases); dielectric constant κ 3% low and 37% (76 cases); Tauc gap 13% low and 23% (31 cases, and 1 with no value). Over amorphous materials of all sorts, they were 1% high and 2% for 50 bond lengths, and 1% high and 13% for 53 coordination numbers. No formation energy or thermal conductivity was compared.", "properties": {"density": {"bar": "met", "least_change_taken_as_resolved": "12%"}, "Young's modulus": {"bar": "missed, with an error in a change of 21% (23% among films), against a bar of 11% and 64% for predicting no change", "least_change_taken_as_resolved": "26%"}, "refractive index": {"bar": "missed, with an error in a change of 4.1% among films, against a bar of 3.5% and 19% for predicting no change", "least_change_taken_as_resolved": "7%"}, "dielectric constant κ": {"bar": "missed, with an error in a change of 37% (45% among films), against a bar of 15% and 90% for predicting no change", "least_change_taken_as_resolved": "57%"}, "mean bond length": {"bar": "missed, with an error in a change of 2.7% among films, against a bar of 2% and 22% for predicting no change", "least_change_taken_as_resolved": "4%"}, "mean coordination number": {"bar": "missed, with an error in a change of 13% (15% among films), against a bar of 10% and 69% for predicting no change", "least_change_taken_as_resolved": "17%"}}}, "atoms_in_the_cell": {"In": 36, "O": 60, "W": 2}, "density_g_per_cm3": 6.895, "youngs_modulus_gpa": 105.93, "mean_coordination": 5.5, "mean_bond_length_angstrom": 2.142, "formation_energy_ev_per_atom": -1.804, "bulk_modulus_gpa": 110.325, "shear_modulus_gpa": 39.527, "failures": [], "structure_from_the_learned_potential": {"cubic_cell_side_angstrom": 10.979, "positions_angstrom": {"In": [[9.134, 5.992, 7.824], [0.063, 0.296, 5.95], [10.578, 4.164, 0.106], [8.192, 3.311, 6.132], [3.153, 9.943, 8.225], [9.976, 2.65, 3.238], [10.862, 5.402, 5.104], [5.679, 7.647, 8.161], [1.5, 1.43, 2.377], [8.182, 8.387, 5.34], [10.289, 2.328, 8.248], [7.809, 4.846, 2.993], [7.608, 0.571, 4.232], [4.384, 10.458, 2.805], [4.844, 2.84, 2.9], [2.07, 3.009, 5.504], [4.306, 1.292, 10.93], [2.361, 2.295, 8.617], [9.618, 9.49, 8.65], [0.427, 8.2, 6.51], [4.368, 8.377, 5.168], [1.103, 7.089, 9.919], [9.215, 10.253, 1.676], [3.934, 8.338, 0.241], [6.845, 7.937, 2.479], [7.273, 0.82, 7.798], [4.779, 0.925, 5.72], [3.055, 5.925, 7.214], [0.865, 10.528, 10.541], [6.616, 10.072, 10.467], [9.447, 7.276, 0.532], [3.685, 5.099, 10.955], [5.184, 3.638, 8.223], [2.909, 5.768, 3.106], [5.974, 5.769, 5.396], [7.111, 5.763, 10.336]], "O": [[1.336, 9.929, 7.091], [6.083, 1.113, 9.734], [9.378, 0.648, 3.205], [3.834, 0.846, 7.586], [10.298, 8.382, 2.277], [8.029, 0.658, 0.494], [2.172, 8.888, 9.997], [2.563, 5.836, 9.293], [0.423, 10.737, 1.604], [9.66, 9.614, 6.429], [3.959, 6.303, 4.92], [7.762, 6.226, 1.344], [3.763, 2.359, 4.631], [6.261, 7.925, 6.111], [3.161, 3.745, 7.211], [0.218, 6.135, 0.563], [5.726, 0.961, 3.505], [3.684, 8.106, 7.199], [3.446, 1.265, 1.919], [5.904, 4.485, 3.657], [8.403, 2.226, 9.27], [0.218, 2.801, 1.554], [7.6, 7.166, 8.833], [0.619, 3.21, 9.556], [3.564, 4.192, 1.879], [7.869, 9.477, 3.573], [3.864, 3.181, 9.893], [1.274, 6.362, 6.374], [9.134, 1.445, 6.648], [4.935, 9.164, 9.391], [9.212, 5.386, 9.932], [5.919, 2.38, 1.025], [4.936, 8.389, 3.021], [3.72, 10.271, 4.797], [7.451, 6.702, 4.048], [10.629, 0.311, 9.042], [2.93, 6.751, 1.149], [9.7, 7.009, 5.861], [5.196, 6.583, 10.537], [1.559, 4.52, 4.216], [2.498, 9.369, 2.062], [6.521, 3.848, 9.894], [7.766, 8.849, 0.812], [10.614, 7.562, 8.45], [9.813, 4.744, 3.423], [10.057, 4.214, 6.864], [10.198, 9.075, 10.684], [4.925, 10.21, 0.776], [5.113, 5.643, 7.535], [7.652, 9.988, 8.688], [8.488, 3.397, 0.942], [6.29, 2.496, 6.9], [8.057, 2.783, 4.144], [7.55, 5.167, 6.596], [1.446, 7.323, 3.634], [1.027, 1.904, 6.983], [0.683, 1.731, 4.312], [6.655, 10.917, 5.979], [2.565, 0.616, 9.951], [0.676, 9.828, 4.357]], "W": [[0.979, 8.879, 2.906], [7.425, 2.329, 10.881]]}}, "structure_relaxed_by_dft": {"cubic_cell_side_angstrom": 10.956, "positions_angstrom": {"In": [[9.171, 5.959, 7.762], [0.035, 0.295, 5.906], [10.581, 4.147, 0.117], [8.183, 3.322, 6.128], [3.133, 9.924, 8.209], [9.963, 2.656, 3.253], [10.868, 5.422, 4.995], [5.685, 7.645, 8.159], [1.485, 1.37, 2.36], [8.157, 8.363, 5.317], [10.259, 2.264, 8.246], [7.772, 4.831, 2.973], [7.58, 0.603, 4.335], [4.394, 10.448, 2.814], [4.822, 2.841, 2.907], [2.041, 3.015, 5.497], [4.285, 1.302, 10.908], [2.348, 2.303, 8.605], [9.597, 9.365, 8.605], [0.45, 8.196, 6.402], [4.346, 8.376, 5.172], [1.026, 7.148, 9.906], [9.118, 10.266, 1.849], [3.947, 8.344, 0.211], [6.808, 7.922, 2.454], [7.254, 0.81, 7.811], [4.748, 0.943, 5.742], [3.026, 5.93, 7.219], [0.843, 10.478, 10.522], [6.636, 10.071, 10.47], [9.443, 7.222, 0.624], [3.656, 5.122, 10.905], [5.172, 3.641, 8.2], [2.944, 5.757, 3.093], [5.959, 5.769, 5.395], [7.128, 5.769, 10.258]], "O": [[1.304, 9.92, 7.095], [6.081, 1.118, 9.728], [9.404, 0.641, 3.396], [3.815, 0.861, 7.612], [10.213, 8.369, 2.315], [8.022, 0.677, 0.564], [2.219, 8.896, 9.965], [2.49, 5.862, 9.28], [0.345, 10.651, 1.618], [9.615, 9.598, 6.388], [3.95, 6.306, 4.906], [7.693, 6.209, 1.322], [3.77, 2.395, 4.661], [6.243, 7.912, 6.099], [3.129, 3.756, 7.198], [0.249, 6.088, 0.606], [5.73, 0.975, 3.518], [3.667, 8.098, 7.192], [3.44, 1.267, 1.935], [5.864, 4.496, 3.657], [8.389, 2.211, 9.27], [0.176, 2.708, 1.526], [7.644, 7.181, 8.768], [0.608, 3.188, 9.531], [3.577, 4.193, 1.843], [7.793, 9.495, 3.565], [3.856, 3.199, 9.87], [1.322, 6.372, 6.237], [9.083, 1.427, 6.618], [4.956, 9.189, 9.359], [9.221, 5.353, 9.894], [5.895, 2.379, 1.028], [4.917, 8.378, 3.031], [3.7, 10.274, 4.802], [7.429, 6.695, 4.025], [10.527, 0.254, 9.069], [2.974, 6.772, 1.154], [9.698, 6.996, 5.755], [5.198, 6.588, 10.438], [1.563, 4.476, 4.134], [2.489, 9.39, 2.064], [6.517, 3.843, 9.882], [7.826, 8.845, 0.811], [10.628, 7.48, 8.291], [9.796, 4.752, 3.338], [10.069, 4.195, 6.789], [10.398, 8.793, 10.545], [4.943, 10.193, 0.79], [5.093, 5.641, 7.53], [7.667, 9.963, 8.699], [8.466, 3.416, 0.975], [6.283, 2.493, 6.888], [8.024, 2.816, 4.131], [7.528, 5.165, 6.613], [1.419, 7.271, 3.546], [1.007, 1.877, 6.978], [0.711, 1.714, 4.3], [6.589, 10.861, 6.022], [2.516, 0.652, 9.979], [0.69, 9.751, 4.377]], "W": [[0.962, 8.858, 2.874], [7.411, 2.35, 10.885]]}}, "run_times": ["melt and quench on the learned potential PET-MAD-S 1.6, 2 runs (102 atoms): 2,312 to 2,861 s each on 16 vCPUs (AMD EPYC, Intel Xeon).", "r²SCAN+rVV10 relaxation in VASP, 6 runs (98 to 102 atoms): 985 to 3,139 s each on 16 vCPUs (AMD EPYC, Intel Xeon).", "r²SCAN response to a field in VASP, 4 runs (98 to 102 atoms): 1,544 to 3,296 s each on 16 vCPUs (AMD EPYC, Intel Xeon).", "r²SCAN+rVV10 force constants in VASP, 4 runs (98 to 102 atoms): 890 to 1,370 s each on 16 vCPUs (AMD EPYC, Intel Xeon).", "r²SCAN+rVV10 elastic constants in VASP, 5 runs (98 to 102 atoms): 1,552 to 2,948 s each on 16 vCPUs (AMD EPYC, Intel Xeon).", "HSE06 levels in VASP, 4 runs (98 to 102 atoms): 284 to 378 s each on 16 vCPUs (AMD EPYC, Intel Xeon).", "r²SCAN optical spectrum in VASP, 4 runs (98 to 102 atoms): 2,176 to 2,542 s each on 16 vCPUs (AMD EPYC).", "melt and quench on the learned potential PET-MAD-S 1.6 (with VASP's single points, to correct its pressure), 4 runs (98 to 102 atoms): 4,140 to 7,022 s each on 16 vCPUs (AMD EPYC, Intel Xeon).", "r²SCAN+rVV10 elastic constants in VASP, with no result: 2,106 s on 16 vCPUs (AMD EPYC)."]}